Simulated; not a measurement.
{"formula": "TaW7", "space_group": "Im-3m", "property": "core-level shift in X-ray photoemission", "of": {"line": "W 4f", "reference": "tungsten, in space group 229"}, "method": {"name": "r²SCAN without spin–orbit coupling, with a core electron lifted to the Fermi level on one atom in a supercell of 32 atoms, and the valence electrons relaxed (ΔSCF). Our own script subtracts the reference crystal's result", "program": "VASP 6.6.1", "known_error": "In our tests on 43 lines of metals it missed the measured shifts by 0.3 eV on average, and Pd's and Pt's in intermetallics were about 0.6 too high."}, "notes": ["The sites of W are numbered as the structure lists them, and a value without a site is the mean over its atoms.", "A positive shift is a higher binding energy than the reference's. The initial-state part is from the level's depth in the ground state, and the screening part is positive where the hole is screened less well than in the reference. Satellites, vibrations and surfaces are left out.", "The level's depth is from the crystal's own cell, and the screening part from two runs of the supercell with the same settings, with the hole and without. There the hole's atom is a species of its own, and the others may have softer PAW files.", "The reference was calculated at its measured structure."], "values": {"binding_energy_from_the_fermi_level_eV": 31.28, "binding_energy_shift_eV": -0.12, "initial_state_part_eV": -0.12, "screening_part_eV": 0.0, "binding_energy_from_the_fermi_level_by_site_eV": {"W1": 31.36, "W2": 31.21}, "binding_energy_shift_by_site_eV": {"W1": -0.04, "W2": -0.19}, "initial_state_part_by_site_eV": {"W1": -0.05, "W2": -0.18}, "screening_part_by_site_eV": {"W1": 0.0, "W2": -0.01}, "counted_from": "the Fermi level", "reference_counted_from": "the Fermi level"}, "structure": {"cell": {"a": 6.361}, "sites": [["Ta", "2a", 0, 0, 0], ["W", "6b", 0, 0.5, 0.5], ["W", "8c", 0.25, 0.25, 0.25]], "relaxed_in": "r²SCAN", "starting_structure": "an ordered model of a disordered alloy, made by putting other elements into a structure from the Materials Project or the Crystallography Open Database and relaxing it with the learned potential PET-OMat"}, "ground_state": {"method": "r²SCAN", "program": "our DFT code", "energy_above_hull_meV_per_atom": 2, "magnetic_order": "none"}, "run_times": {"this_property": ["VASP, r²SCAN ground state with its core levels, 2 runs: 26 s (1 atom, 24×24×24 k-mesh) and 45 s (8 atoms, 9×9×9 k-mesh) on 16 vCPUs (AMD EPYC).", "VASP, r²SCAN ΔSCF core-level binding energy from a ground state and a core-hole run, 3 runs (4×4×4 k-mesh): from 5.2 min (27 atoms) to 13 min (32 atoms) on 16 vCPUs, summing to 25 min.", "Together these used 7.1 vCPU-hours.", "Its runs, timed or not, include those on its reference."]}}